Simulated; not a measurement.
{"title": "P₂(g) → P₂*, on Si(111)-2×2 with adatoms", "sort": "adsorption of a growth species", "process": "epitaxy on Si from the vapour, or its doping, pretreatment or contamination", "equation": "P₂(g) → P₂*", "surface": "Si(111)-2×2 with adatoms: one adatom over a second-layer atom (the T4 site) and one rest atom in each 2×2 unit, as a model of the clean face's larger reconstruction. It is clean. In the equation, * marks a group on the surface.", "molecules": ["diphosphorus"], "series": [{"series": "adsorption of a growth species, as the face changes (reaction: P₂(g) → P₂*; crystal: Si; cover: none)", "what_changes": "the face", "here": "(111)-2×2 with adatoms"}, {"series": "adsorption of a growth species, as the reaction changes (crystal: Si; face: (111)-2×2 with adatoms; cover: none)", "what_changes": "the reaction", "here": "P₂(g) → P₂*"}], "method": {"slab": "The slab has 8 atomic layers, and was built at the bulk's r²SCAN+rVV10 lattice constants. Its lowest two layers are held, as is the underside's ending of H. The top's reconstruction and cover were chosen, and weren't tested against others. For this record DFT relaxed all but the 36 held atoms of the slab's 111 (Si₉₉H₁₂), in a periodic cell of 13.31 by 13.31 Å at 60° (1.54 nm²) that is 27.5 Å high.", "dft": "Plane-wave PAW DFT in our DFT code, with a cutoff of 510 eV (around which the plane waves fade out), a 2×2 mesh of k-points shifted from Γ by 0.5 and 0.5 of a step, Gaussian smearing of 0.02 eV and a dipole correction. Each gas is one molecule in a box, at the same cutoff. Structures were converged on r²SCAN+rVV10's own forces, to 0.03 eV/Å unless a doubt says otherwise, by our optimiser, in which a learned potential only chooses the next point. Each energy is then a single point with a search for lower electronic states, magnetic ones included. The values in HSE06-D3(BJ), rev-vdW-DF2 and RPBE are such single points on r²SCAN+rVV10's structures, and not those methods' own minima or saddles. RPBE has no dispersion term, so can put a state that dispersion binds, as it does a large adsorbed molecule, far too high.", "search": "Where a state's sites or forms were searched, that was done with the potential PET-MAD (PET-MAD-S 1.6, learned from r²SCAN without spin), with D3(BJ) added. DFT relaxed the lowest few, and its lowest is given, passing over any that were seen to have split or swapped atoms. A lower form may exist."}, "known_errors": ["This sort of step hasn't been checked against measurements. Where 17 of our saddles' energies from the gas were set against experiments, mostly for small molecules on silicon and metals, r²SCAN+rVV10 was off by 0.38 eV on average (70% of their mean size), and too low in 16. On the same structures the error was 0.30 eV (55%) in rev-vdW-DF2, 0.28 eV (51%) in RPBE.", "On our structures, mostly of non-metals, VASP's single points repeated 133 of r²SCAN+rVV10's barriers to 0.008 eV on average (1% of their mean size), and 159 reaction energies to 0.012 eV (1%). A finer k-mesh moved such values by under 0.01 eV on average (under 1%), and by 0.17 eV at most.", "Energies are electronic ones, extrapolated to no smearing, with no zero-point, thermal or entropy terms and no spin–orbit coupling. They hold for this slab and coverage, and the slab's size wasn't varied for this case."], "doubts": ["Some of these results are doubtful; see the notes after them."], "values": [{"quantity": "adsorption energy", "definition": "The energy with the molecule in the lowest place that was found, less that of the surface and the molecule apart, so it's negative where it binds. No path from the gas was calculated.", "eV": {"r²SCAN+rVV10": -3.14, "HSE06-D3(BJ)": -3.57, "rev-vdW-DF2": -2.86, "RPBE": -2.28}, "agreement": "The slab's 3 methods with dispersion agree on the sign, and span 0.71 eV, or 23% of r²SCAN+rVV10's value. RPBE, without dispersion, has the same sign as r²SCAN+rVV10."}], "states": {"about": "All of these are r²SCAN+rVV10's, unless a key names another method. An atom's number is its place in the cell, and a bonded neighbour is any atom within about 1.3 times the sum of the covalent radii, which at a saddle can be a mere contact. Bader's charges are left out where their basins were doubtful, and on a slab with covalent bonds between like atoms, where their signs can mislead. Löwdin's are on another scale, and are too positive by the electrons that their orbitals miss, as their mean shows. A slab's gap and edges are those of the whole thin slab at its k-points, surface states and underside included, so they aren't the material's own. Those points omit Γ, so they can overstate even the slab's gap, and serve only to compare states. Where a molecule has no bound empty level, its LUMO is a state of its box. The dipole is the whole cell's, and is positive where its positive end is on top.", "each": [{"state": "the surface", "formula": "Si₉₉H₁₂", "forms_relaxed_by_dft": 1, "loewdin_charges_e": {"mean of all atoms": 0.04}, "gap_eV": {"r²SCAN+rVV10": 0.79, "HSE06-D3(BJ)": 1.11}, "band_edges_from_the_vacuum_eV": {"r²SCAN+rVV10": {"highest_filled": -5.12, "lowest_empty": -4.32}, "HSE06-D3(BJ)": {"highest_filled": -5.24, "lowest_empty": -4.13}}, "dipole_e_Å": -0.23}, {"state": "P₂ in the gas", "formula": "P₂", "bonded_neighbours_Å": {"P1": "P2 1.89", "P2": "P1 1.89"}, "loewdin_charges_e": {"P1": 0.09, "P2": 0.09, "mean of all atoms": 0.09}, "homo_lumo_gap_eV": {"r²SCAN+rVV10": 4.07, "HSE06-D3(BJ)": 4.73}}, {"state": "P₂ on the surface", "formula": "Si₉₉P₂H₁₂", "forms_relaxed_by_dft": 6, "bonded_neighbours_Å": {"P112": "Si111 2.20, Si10 2.33, P113 2.33", "P113": "Si111 2.20, Si5 2.33, P112 2.33"}, "loewdin_charges_e": {"P112": -0.02, "P113": -0.02, "mean of all atoms": 0.04}, "gap_eV": {"r²SCAN+rVV10": 0.7, "HSE06-D3(BJ)": 1.05}, "band_edges_from_the_vacuum_eV": {"r²SCAN+rVV10": {"highest_filled": -5.09, "lowest_empty": -4.39}, "HSE06-D3(BJ)": {"highest_filled": -5.23, "lowest_empty": -4.18}}, "dipole_e_Å": -0.2, "positions_Å": "Si5 15.50 3.89 17.63; Si10 15.50 7.65 17.63; Si111 17.51 5.77 19.27; P112 15.74 6.93 19.83; P113 15.74 4.60 19.83"}]}, "notes_on_the_results": {"doubts": ["As DFT relaxed the state “P₂ on the surface”, Si19–Si111 formed.", "With the molecule on it, the slab's own Si5–Si111 and Si10–Si111 parted, so the adsorption energy includes that opening."]}, "run_times": ["relaxations with the learned potential PET-MAD and D3(BJ) (113 atoms): 230 s on 8 vCPUs (AMD EPYC).", "r²SCAN+rVV10 relaxation in our DFT code, with the learned potential PET-MAD choosing the steps, 7 runs (111 to 113 atoms): 71 to 355 s each on 16 vCPUs (AMD EPYC, AMD EPYC 9755, Intel Xeon).", "r²SCAN+rVV10 single point in our DFT code, with a search for lower electronic states, 7 runs (111 to 113 atoms): 117 to 742 s each on 16 vCPUs (AMD EPYC, Intel Xeon, Intel Xeon 6975P-C).", "rev-vdW-DF2 single point in our DFT code, with a search for lower electronic states, 2 runs (111 to 113 atoms): 154 to 284 s each on 16 vCPUs (AMD EPYC 9755, Intel Xeon).", "RPBE single point in our DFT code, with a search for lower electronic states, 2 runs (111 to 113 atoms): 74 to 75 s each on 16 vCPUs (AMD EPYC).", "HSE06-D3(BJ) single point in our DFT code, with a search for lower electronic states, 2 runs (111 to 113 atoms): 420 to 887 s each on 16 vCPUs (AMD EPYC, AMD EPYC 9755).", "r²SCAN+rVV10 relaxation of a molecule in our DFT code, with the learned potential PET-MAD choosing the steps (2 atoms): 28 s on 8 vCPUs (AMD EPYC).", "r²SCAN+rVV10 single point of a molecule in our DFT code, with a search for lower electronic states (2 atoms): 30 s on 8 vCPUs (AMD EPYC).", "rev-vdW-DF2 single point of a molecule in our DFT code, with a search for lower electronic states (2 atoms): 19 s on 8 vCPUs (AMD EPYC).", "RPBE single point of a molecule in our DFT code, with a search for lower electronic states (2 atoms): 9 s on 8 vCPUs (AMD EPYC).", "HSE06-D3(BJ) single point of a molecule in our DFT code, with a search for lower electronic states (2 atoms): 15 s on 8 vCPUs (AMD EPYC).", "ωB97M-V single point of a molecule in our DFT code, with a search for lower electronic states (2 atoms): 36 s on 8 vCPUs (AMD EPYC)."]}